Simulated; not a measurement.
{"formula": "BiSeCl", "space_group": "Pnma", "property": "refractive index and optical absorption", "method": {"name": "r²SCAN+rVV10 by independent particles, moved to HSE06's gap, without excitons, local fields, phonons or spin–orbit coupling", "program": "dft", "known_error": "In our tests on 54 crystals with direct gaps over 1.2 eV, it missed the refractive index measured below the gap by 3% on average, while Abbe numbers were about a quarter too high, and absorption near the edge was often only half the measured."}, "notes": ["If p, d or f levels of Bi form a band edge, spin–orbit coupling mixes them, which can brighten a weak or forbidden transition, though not one that parity forbids, and can shrink the spread between polarisations.", "The onsets share the error of HSE06's gap. In our tests on 56 compounds of Tl, Pb or Bi, HSE06 without spin–orbit coupling missed the measured gap by 0.5 eV on average, and was usually too wide.", "Coordinates of k are in the reciprocal axes of the conventional cell.", "The remaining notes are on the crystal's structure and ground state.", "Without spin–orbit coupling, the gap in r²SCAN+rVV10 of a compound of Pb, Bi or Po can be far wider than the real one, as it is in PbTe and Bi₂Te₃.", "With spin–orbit coupling a gap in r²SCAN+rVV10 is usually too narrow, so it needn't be nearer the real one than the gap without."], "caution": "Some of these results are doubtful; see the notes after them.", "values": {"refractive_index_at_long_wavelengths": 2.91, "electronic_permittivity": 8.45, "refractive_index_at_589_nm": 3.23, "refractive_index_at_589_nm_by_polarisation": {"along a": 3.12, "along b": 3.43, "along c": 3.14}, "birefringence_at_long_wavelengths": 0.234, "birefringence_at_589_nm": 0.302, "abbe_number": null, "onset_of_direct_absorption_at_1_per_μm_eV": 2.58, "onset_above_band_gap_eV": 0.05, "onset_of_direct_absorption_at_10_per_μm_eV": 3.13, "direct_absorption_at_589_nm_per_μm": 0, "efficiency_of_an_ideal_solar_cell_0.5_μm_thick_by_direct_absorption_percent": 10.5}, "structure": {"cell": {"a": 8.21, "b": 4.203, "c": 9.238}, "sites": [["Bi", "4c", 0.1891, 0.25, 0.0913], ["Se", "4c", 0.0291, 0.25, 0.83], ["Cl", "4c", 0.148, 0.25, 0.4324]], "relaxed_in": "r²SCAN+rVV10", "starting_structure": "a calculated one from the Materials Project"}, "ground_state": {"method": "r²SCAN+rVV10", "program": "dft", "energy_above_hull_meV_per_atom": 0, "magnetic_order": "none"}, "notes_on_the_results": {"notes": ["Every transition is moved up by 0.38 eV, which makes the least direct gap 2.54 eV, as in HSE06. That is also its band gap, to within 0.02 eV.", "The transition across r²SCAN+rVV10's least direct gap, at a point near k = (0.39, 0, 0.31), is weak: its Kane energy 2|p|²/m is 0.22 eV, as a mean over polarisations (0.59 along a, 0.00 along b and 0.06 along c). The first transition at that point whose mean Kane energy is 1 eV or more lies 0.62 eV higher.", "Some polarisation reaches 1 per μm at 2.55 eV, and at 2.66 eV all of them do, a spread of 0.11 eV. By axis, it is first reached at 2.55 eV along a, 2.66 eV along b and 2.58 eV along c.", "Up to 10 eV, the mean ε₂, smoothed, has a peak of 19 at 4.3 eV.", "The mean index rises by 0.3749 from 656 to 486 nm, for an Abbe number of 6.0, which doesn't count, since the crystal absorbs at or near those wavelengths.", "Sunlight (AM1.5G) offers 5.9 mA/cm² above the band gap of 2.53 eV, of which a film 500 nm thick on a mirror, with no reflection at its front, absorbs 5.2. With only the radiative loss of a perfect absorber with that gap, a film's efficiency would be 10.5%.", "Spin–orbit coupling, which is left out, narrows the least direct gap by 0.71 eV, and may move the onsets by as much. The absorption at 589 nm could then be much stronger. A solar cell's efficiency could be far from this one."]}, "run_times": {"this_property": ["HSE06 single point with band energies (12 atoms, 32 k-points, bands at 3 k-points): 27 s on 16 vCPUs (AMD EPYC).", "r²SCAN+rVV10 single point with independent-particle optics, 2 runs (12 atoms, 60 k-points): 29 s (1 k-point for the optics, 22 empty bands) and 5.1 min (58 empty bands) on 4 vCPUs (AMD EPYC).", "Together these used 30 vCPU-minutes."]}}